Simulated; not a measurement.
{"material": "amorphous SiO₂/largely crystalline HfO₂ with an oxide layer of 50% B and 50% Ra", "family": "dipole layers between amorphous silica and largely crystalline hafnia", "design": {"dopant": "Ra", "codopant": "B", "share": 50}, "added_cations_1e14_per_cm2": {"B": 3.63, "Ra": 3.63}, "method": "Learned potentials made this structure. NEP89 quenched the two films, and PET-MAD relaxed them, and then, with every mass set to 25 u, melted the middle of the stack at 5000 K, held it at 3200 K for 4.5 ps, cooled it to 1400 K in 9 ps and then to 100 K, and relaxed it. r²SCAN at 500 eV (PAW, Γ point, dipole correction) then relaxed it for up to 12 steps, towards 0.12 eV/Å. Atoms tagged 0 stayed where the potentials put them, and those tagged 2 moved as one body. The undoped stacks' and crystalline oxides' values were calculated beforehand in the DFT code, with the same PAW files. A threshold shift is the vacuum step of a blank, which is the same stack with a layer of HfO₂, less this stack's.", "check_against_measurements": "This method missed its check: for six elements, differences between mean shifts were 0.32 V off, where 0.25 was allowed and predicting no change gives 0.44. That supports a large change's direction, and not its size. The other quantities are unchecked. No measured shift was compared for B. No measured shift was compared for Ra.", "limits": "There is no silicon channel, gate metal or fixed charge, and the layer was put at the interface by hand. The potentials have no explicit long-range electrostatics. PET-MAD's energies favour large dipoles more than r²SCAN's do, so it probably exaggerates differences between layers. The slab's free faces can set its gap. The melt's height is fixed by an assumed volume for each oxide, which the added thickness mostly repeats.", "note": "This is one small glass. Its step scatters from glass to glass by 0.6 to 1.2 V, depending on the layer, so only the mean of many is a prediction. A state's shares are as the DFT code divides it among the atoms, and another division would give other shares.", "zero_of_the_shifts": "The blank only adds HfO₂ to HfO₂, which should shift nothing, yet its vacuum step lies 0.26 ± 0.05 V from that of the stack with no layer, for an unknown cause. So the zero of these shifts is unsure by about that much, and those from the blank were mostly more negative than the measured ones.", "threshold_shift_of_all_cells_V": {"mean": -0.933, "standard_error": 0.08, "cells": 128, "mean_from_the_stack_with_no_layer": -0.669}, "r2SCAN": {"vacuum_step_hafnia_less_silica_eV": -1.99, "slab_gap_eV": 3.366, "highest_filled_state_shares": {"O": 0.93, "Si": 0.0, "Hf": 0.05, "B": 0.0, "Ra": 0.01}, "lowest_empty_state_shares": {"O": 0.41, "Si": 0.0, "Hf": 0.59, "B": 0.0, "Ra": 0.0}, "threshold_shift_V": 0.567, "largest_force_left_eV_per_angstrom": 0.089, "dopants": {"B": {"effective_coordination_number": 2.98, "oxygen_bond_angstrom": 1.369, "share_of_its_oxygens_on_Si": 0.55, "share_of_its_oxygens_on_Hf": 0.27}, "Ra": {"effective_coordination_number": 5.51, "oxygen_bond_angstrom": 2.792, "share_of_its_oxygens_on_Si": 0.25, "share_of_its_oxygens_on_Hf": 0.7}}, "Si_O_Si_bridges": 44, "oxygens_on_one_Si": 8, "O_O_bonds": 0}, "structure_from_the_learned_potentials": {"cell_angstrom": [10.5, 10.5, 29.0], "elements": "O O Si O O O O O O Si Si O Si Si Si O O O Si O O O Si O O O Si Si O O Si O O O Si O Si O O Si O O O O O Si O Si O Si Si O O Si Si Si O O O O O Si O O O O Si Si O O O O Hf Hf O Hf O O Hf O Hf O O Hf Hf O Hf O Hf O O O O O O Hf O O O O O Hf O Hf O O Hf Hf O O Hf O O O O O O O O O Hf O O O O Hf O O Hf Hf Hf O O Hf O Hf Hf O O O O O Hf O B O O B O Ra Ra O Ra O O O Ra B O O O B", "tags": "100001000111110101000100000111101001000111011101100111001001000100101010111212121111222121222211111122111121212122212122121122121111222222221122111111111111111111", "positions_angstrom": [[5.56, 4.549, 10.054], [2.27, 1.735, 8.254], [4.449, 5.534, 6.056], [8.019, 7.15, 5.064], [8.524, 3.012, 6.288], [0.158, 5.024, 10.378], [5.318, 6.712, 5.316], [0.569, 9.319, 8.504], [6.514, 10.289, 7.554], [2.877, 0.752, 9.405], [3.084, 6.798, 11.842], [5.874, 8.677, 9.66], [6.813, 5.0, 11.028], [0.907, 1.74, 11.441], [6.81, 8.898, 8.372], [3.876, 0.625, 12.939], [5.598, 1.404, 5.691], [8.334, 9.042, 8.991], [6.651, 0.181, 5.956], [6.735, 7.722, 7.262], [9.37, 0.597, 7.708], [6.965, 0.254, 14.221], [8.494, 4.187, 7.401], [1.124, 5.967, 8.179], [9.398, 8.479, 6.755], [2.342, 7.92, 7.033], [1.857, 1.486, 6.666], [9.63, 3.816, 10.045], [4.223, 1.084, 10.19], [8.696, 10.222, 17.818], [7.788, 1.638, 14.708], [7.057, 4.287, 8.101], [4.378, 2.998, 11.818], [2.818, 5.676, 5.962], [5.484, 4.293, 8.446], [1.825, 2.936, 12.043], [4.62, 2.615, 6.189], [8.17, 0.663, 5.519], [8.886, 5.684, 6.985], [5.98, 7.914, 11.084], [9.154, 8.366, 15.374], [6.234, 1.016, 11.764], [1.88, 10.378, 6.434], [4.502, 7.461, 11.516], [10.113, 2.439, 10.746], [1.536, 5.545, 9.701], [4.791, 5.529, 7.652], [3.063, 3.86, 11.504], [6.563, 8.895, 12.264], [1.972, 9.331, 7.668], [1.638, 6.504, 6.713], [8.187, 4.254, 10.618], [2.462, 7.572, 13.122], [4.62, 1.374, 11.763], [9.27, 1.555, 6.384], [6.573, 7.714, 5.642], [2.116, 6.827, 10.53], [0.367, 1.914, 6.107], [4.869, 4.063, 5.457], [8.657, 0.017, 12.283], [4.868, 2.918, 7.79], [9.285, 6.987, 6.102], [3.149, 9.836, 8.66], [7.926, 1.844, 16.279], [9.59, 3.572, 8.429], [6.321, 9.27, 5.169], [7.052, 10.404, 12.574], [9.541, 9.507, 8.011], [1.687, 0.724, 10.494], [3.066, 2.214, 5.869], [2.647, 4.338, 9.963], [0.346, 6.641, 5.711], [8.161, 6.882, 19.494], [7.63, 3.686, 19.942], [6.328, 0.905, 20.29], [2.901, 0.808, 22.399], [6.993, 8.634, 19.686], [8.151, 9.899, 21.92], [8.021, 10.449, 19.74], [6.4, 7.494, 23.933], [3.201, 6.995, 16.84], [9.258, 1.534, 14.046], [8.343, 2.107, 19.038], [9.85, 1.661, 17.639], [9.9, 6.055, 22.41], [2.897, 4.681, 23.884], [8.154, 3.39, 23.506], [9.867, 0.491, 20.381], [4.652, 8.642, 23.504], [4.348, 1.883, 17.257], [1.152, 7.171, 22.118], [4.649, 1.926, 22.113], [4.651, 7.173, 22.115], [2.899, 9.931, 23.867], [2.263, 6.302, 15.175], [1.498, 3.854, 19.881], [4.076, 8.446, 16.017], [2.534, 8.686, 19.891], [0.8, 0.084, 17.75], [3.372, 3.432, 19.587], [9.899, 7.493, 23.933], [2.901, 6.054, 22.41], [8.263, 4.93, 18.656], [4.544, 5.235, 19.464], [2.962, 0.806, 20.255], [6.445, 5.843, 20.277], [6.4, 6.058, 22.407], [4.547, 1.672, 19.144], [9.905, 2.241, 23.927], [10.408, 8.677, 19.401], [8.151, 8.645, 23.505], [6.94, 2.816, 13.958], [8.156, 4.65, 21.927], [1.155, 1.925, 22.108], [1.146, 9.897, 21.92], [1.389, 7.583, 17.584], [6.403, 9.937, 23.876], [9.901, 6.286, 20.365], [4.656, 9.898, 21.921], [9.906, 4.683, 23.884], [1.21, 10.36, 19.739], [2.901, 2.238, 23.933], [4.094, 5.259, 17.486], [3.208, 5.249, 12.328], [4.646, 4.647, 21.928], [4.65, 3.39, 23.508], [0.17, 2.732, 16.347], [6.401, 4.684, 23.878], [4.599, 8.883, 19.891], [10.18, 8.86, 17.254], [1.177, 7.064, 19.565], [1.039, 5.216, 18.604], [8.149, 7.174, 22.116], [9.903, 0.806, 22.4], [6.401, 2.244, 23.929], [1.151, 8.641, 23.505], [6.401, 0.808, 22.402], [2.903, 7.491, 23.936], [9.9, 9.935, 23.875], [8.152, 1.925, 22.114], [4.789, 10.163, 18.53], [8.735, 7.397, 17.714], [1.154, 3.39, 23.506], [1.151, 4.646, 21.925], [7.206, 4.193, 13.708], [0.631, 2.304, 19.146], [0.39, 0.773, 12.635], [1.742, 7.02, 14.144], [6.936, 6.62, 10.906], [10.002, 5.126, 16.071], [2.803, 0.454, 15.234], [6.574, 4.68, 12.585], [5.843, 3.727, 16.379], [4.552, 7.256, 18.784], [0.347, 7.219, 14.104], [0.792, 9.163, 15.424], [6.588, 8.95, 16.312], [10.399, 8.307, 14.836], [2.797, 5.916, 20.349], [5.813, 3.47, 19.217], [7.804, 4.907, 14.651], [9.574, 0.755, 12.976]]}, "structure_after_r2SCAN": {"cell_angstrom": [10.5, 10.5, 29.0], "elements": "O O Si O O O O O O Si Si O Si Si Si O O O Si O O O Si O O O Si Si O O Si O O O Si O Si O O Si O O O O O Si O Si O Si Si O O Si Si Si O O O O O Si O O O O Si Si O O O O Hf Hf O Hf O O Hf O Hf O O Hf Hf O Hf O Hf O O O O O O Hf O O O O O Hf O Hf O O Hf Hf O O Hf O O O O O O O O O Hf O O O O Hf O O Hf Hf Hf O O Hf O Hf Hf O O O O O Hf O B O O B O Ra Ra O Ra O O O Ra B O O O B", "tags": "100001000111110101000100000111101001000111011101100111001001000100101010111212121111222121222211111122111121212122212122121122121111222222221122111111111111111111", "positions_angstrom": [[5.52, 4.541, 10.038], [2.27, 1.735, 8.254], [4.449, 5.534, 6.056], [8.019, 7.15, 5.064], [8.524, 3.012, 6.288], [0.13, 5.048, 10.377], [5.318, 6.712, 5.316], [0.569, 9.319, 8.504], [6.514, 10.289, 7.554], [2.799, 0.738, 9.43], [2.98, 6.837, 11.856], [5.803, 8.697, 9.612], [6.764, 5.05, 10.98], [0.827, 1.774, 11.457], [6.81, 8.898, 8.372], [3.856, 0.695, 12.995], [5.598, 1.404, 5.691], [8.329, 9.042, 8.991], [6.651, 0.181, 5.956], [6.735, 7.722, 7.262], [9.37, 0.597, 7.708], [6.769, 0.285, 14.089], [8.494, 4.187, 7.401], [1.124, 5.967, 8.179], [9.398, 8.479, 6.755], [2.342, 7.92, 7.033], [1.857, 1.486, 6.666], [9.59, 3.851, 10.044], [4.104, 1.13, 10.236], [7.85, 10.28, 17.754], [7.442, 1.721, 14.599], [7.057, 4.287, 8.101], [4.334, 3.051, 11.84], [2.818, 5.676, 5.962], [5.484, 4.293, 8.446], [1.774, 2.962, 12.026], [4.62, 2.615, 6.189], [8.17, 0.663, 5.519], [8.886, 5.684, 6.985], [5.883, 7.934, 11.038], [8.643, 8.288, 15.289], [6.172, 1.05, 11.655], [1.88, 10.378, 6.434], [4.418, 7.502, 11.564], [10.043, 2.473, 10.756], [1.512, 5.556, 9.699], [4.791, 5.529, 7.652], [3.015, 3.893, 11.507], [6.505, 8.919, 12.182], [1.972, 9.331, 7.668], [1.638, 6.504, 6.713], [8.154, 4.313, 10.612], [2.21, 7.6, 13.048], [4.562, 1.42, 11.787], [9.27, 1.555, 6.384], [6.573, 7.714, 5.642], [2.086, 6.851, 10.493], [0.367, 1.914, 6.107], [4.869, 4.063, 5.457], [8.588, 0.067, 12.26], [4.868, 2.918, 7.79], [9.285, 6.987, 6.102], [3.149, 9.836, 8.66], [7.355, 1.824, 16.173], [9.59, 3.572, 8.429], [6.321, 9.27, 5.169], [6.97, 10.434, 12.478], [9.541, 9.507, 8.011], [1.575, 0.724, 10.504], [3.066, 2.214, 5.869], [2.618, 4.354, 9.96], [0.346, 6.641, 5.711], [7.269, 6.98, 19.388], [6.712, 3.776, 19.903], [5.425, 1.045, 20.252], [1.96, 0.962, 22.358], [6.115, 8.74, 19.605], [7.21, 10.054, 21.879], [7.1, 10.565, 19.63], [5.459, 7.648, 23.892], [2.505, 7.125, 16.821], [8.959, 1.672, 14.002], [7.41, 2.234, 18.937], [9.026, 1.828, 17.603], [8.96, 6.209, 22.369], [1.956, 4.835, 23.843], [7.213, 3.545, 23.465], [8.911, 0.601, 20.34], [3.711, 8.796, 23.463], [3.492, 2.043, 17.223], [0.211, 7.326, 22.077], [3.709, 2.08, 22.072], [3.71, 7.328, 22.074], [1.958, 10.086, 23.826], [1.625, 6.472, 15.095], [0.601, 4.012, 19.853], [3.448, 8.506, 15.981], [1.637, 8.853, 19.918], [-0.052, 0.263, 17.738], [2.455, 3.588, 19.504], [8.958, 7.648, 23.892], [1.96, 6.209, 22.369], [7.287, 5.041, 18.603], [3.656, 5.346, 19.384], [2.018, 1.002, 20.24], [5.507, 5.995, 20.236], [5.459, 6.212, 22.366], [3.626, 1.819, 19.09], [8.964, 2.395, 23.886], [9.574, 8.818, 19.329], [7.21, 8.799, 23.464], [6.62, 2.918, 13.879], [7.215, 4.804, 21.886], [0.214, 2.079, 22.067], [0.206, 10.051, 21.879], [0.628, 7.723, 17.53], [5.462, 10.091, 23.835], [8.981, 6.454, 20.321], [3.715, 10.052, 21.88], [8.965, 4.838, 23.843], [0.292, 10.529, 19.717], [1.96, 2.392, 23.892], [3.424, 5.373, 17.392], [3.124, 5.285, 12.337], [3.706, 4.802, 21.886], [3.709, 3.545, 23.467], [-0.65, 3.015, 16.456], [5.46, 4.838, 23.837], [3.698, 9.013, 19.861], [9.418, 9.007, 17.192], [0.316, 7.22, 19.506], [0.122, 5.363, 18.581], [7.209, 7.328, 22.075], [8.962, 0.96, 22.359], [5.46, 2.398, 23.888], [0.21, 8.795, 23.463], [5.46, 0.962, 22.36], [1.962, 7.646, 23.895], [8.959, 10.089, 23.834], [7.211, 2.079, 22.072], [3.836, 10.302, 18.531], [7.94, 7.513, 17.652], [0.213, 3.544, 23.465], [0.21, 4.8, 21.884], [6.767, 4.322, 13.745], [-0.298, 2.44, 19.235], [0.259, 0.934, 12.729], [1.304, 7.227, 14.011], [6.854, 6.662, 10.797], [9.412, 5.454, 15.994], [2.276, 0.532, 15.145], [6.445, 4.82, 12.518], [5.274, 3.744, 16.38], [3.566, 7.388, 18.76], [-0.018, 7.646, 13.868], [0.067, 9.496, 15.408], [6.026, 8.9, 16.0], [9.883, 8.516, 14.754], [1.894, 6.038, 20.314], [4.902, 3.575, 19.218], [7.036, 5.073, 14.802], [9.411, 0.879, 12.991]]}, "run_times": ["melt and quench of 2 cells with the learned potential PET-MAD, 64 runs (162 atoms): 3,363 to 5,382 s each on 4 vCPUs (AMD EPYC).", "r²SCAN relaxation, 128 runs (162 atoms): 277 to 1,927 s each on 16 vCPUs (AMD EPYC, Intel Xeon).", "HSE06 single point, 4 runs (162 atoms): 402 to 919 s each on 16 vCPUs (AMD EPYC, Intel Xeon)."]}